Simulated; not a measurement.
{"formula": "ZnCrSF5", "space_group": "P1", "property": "surface energy and band edges", "of": {"face": "(0 0 1)", "terminations": ["half a plane of F, with 2 F at 1.19 Å and Cr at 1.74 Å beneath it as cut", "half a plane of F, with F at 0.69 Å beneath it as cut"]}, "method": {"name": "r²SCAN+U (U = 1 eV on Cr) on a slab", "program": "dft"}, "notes": ["The cut leaves half of one plane on each side, and a face that ends in a whole plane can have very different values.", "The cut breaks 2.4 Cr–F (1.91 Å) and 2.4 Zn–F (2.00 Å) bonds per nm², for the two new faces together.", "The slab's two sides differ, so its energy and stress are their means, and any pair of numbers is in the order of the terminations.", "With a U, the d or f electrons at a face may have several states, and no other was sought.", "The slab is bare and stoichiometric. A learned potential (PET-OMat) chose its cut.", "The remaining notes are on the crystal's structure and ground state.", "In our tests on five chlorides and bromides, the gap in r²SCAN with a U was up to 1.5 eV too narrow. We have tested no fluoride, whose gap may be several eV too narrow.", "r²SCAN+U can choose the wrong magnetic order, or give one to a crystal that really has none."], "caution": "Some of these results are doubtful; see the notes after them.", "values": {"mean_surface_energy_J_per_m2": null, "ionisation_energy_eV": null, "electron_affinity_eV": null}, "structure": {"cell": {"a": 6.148, "b": 6.894, "c": 7.156, "alpha": 62.41, "beta": 79.26, "gamma": 95.75}, "sites": [["Zn", "1a", 0, 0, 0], ["Zn", "1a", 0.4246, 0.3697, 0.3742], ["Cr", "1a", 0.9195, 0.4895, -0.0137], ["Cr", "1a", 0.9191, 0.4747, 0.4943], ["S", "1a", 0.2342, 0.0715, 0.3584], ["S", "1a", 0.3343, 0.177, 0.0483], ["F", "1a", 0.2426, 0.5816, 0.3863], ["F", "1a", 0.2197, 0.4447, 0.8927], ["F", "1a", 0.6333, 0.5423, 0.0818], ["F", "1a", 0.5989, 0.3447, 0.5787], ["F", "1a", 0.8579, 0.7472, 0.2931], ["F", "1a", 0.8826, 0.5793, 0.7012], ["F", "1a", 0.8085, 0.1845, 0.0739], ["F", "1a", 1.063, 0.7872, -0.1019], ["F", "1a", 0.9484, 0.3821, 0.2781], ["F", "1a", 0.9916, 0.2019, 0.692]], "relaxed_in": "r²SCAN+U (U = 1 eV on Cr)", "starting_structure": "a calculated one from the Alexandria database", "slab": {"atoms": 48, "thickness_A": 18.3, "surface_cell": {"a": 6.15, "b": 6.89, "gamma": 95.8}}}, "ground_state": {"method": "r²SCAN+U", "program": "dft", "energy_above_hull_meV_per_atom": 175, "magnetic_order": "ferrimagnetic"}, "notes_on_the_results": {"notes": ["As cut, the slab has an electric field inside, from a polar cut or from charge that passes between its sides, and it wasn't relaxed. Another termination of this face needn't have one. Such a field tilts a slab's levels, and makes its energy depend on its thickness. So its figures are unreliable, and none is given as a value.", "The remaining notes are on the crystal's structure and ground state.", "The crystal's relaxation moved far from the starting structure.", "Its opposed Cr moments are equal, as in an antiferromagnet, and it counts as ferrimagnetic only because no symmetry relates their sites."], "on_the_method": {"known_error": "None applies, since it gives no value."}}, "run_times": {"this_property": ["The learned potential PET-OMat, first guess at the structure, which DFT may not use (16 atoms): 15 s on 4 vCPUs (AMD EPYC).", "The learned potential PET-OMat, screening and relaxations of candidate slabs, 6 runs (at most 96 atoms): from 1.9 min (1 face) to 8.4 min (13 faces) on 16 vCPUs, summing to 21 min.", "r²SCAN+U single point, 41 runs (spin-polarised): from 13 s (16 atoms, 45 k-points) to 30 min (96 atoms, 36 k-points, cell with vacuum) on 16 vCPUs (AMD EPYC), summing to 3.5 h.", "r²SCAN+U single point (160 atoms, 35 k-points, spin-polarised, cell with vacuum): 27 min on 32 vCPUs (AMD EPYC).", "r²SCAN+U relaxation in a fixed cell, 3 runs (spin-polarised, cell with vacuum): from 1.7 min (48 atoms, 6 k-points, 7 steps) to 10 min (80 atoms, 30 k-points, 6 steps) on 16 vCPUs (AMD EPYC), summing to 15 min.", "r²SCAN+U single point with band energies, 2 runs (spin-polarised): 11 s (16 atoms, 36 k-points, bands at 1 k-point) and 16 min (80 atoms, 56 k-points, bands at 20 k-points, cell with vacuum) on 16 vCPUs (AMD EPYC).", "HSE06 single point with band energies (16 atoms, 36 k-points, bands at 4 k-points, spin-polarised): 56 s on 16 vCPUs (AMD EPYC).", "HSE06 single point (48 atoms, 9 k-points, spin-polarised, cell with vacuum): 7.1 min on 16 vCPUs (AMD EPYC).", "Together these used 86 vCPU-hours.", "These runs were for 12 cuts of its faces together."]}}